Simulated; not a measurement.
{"formula": "RaScF5", "space_group": "Cmcm", "property": "band gap", "method": {"name": "HSE06, without phonons or spin–orbit coupling, but for the values that name the coupling", "program": "dft"}, "notes": ["The change that spin–orbit coupling makes to the gap is from HSE06 made self-consistent with it.", "Coordinates of k are in the reciprocal axes of the conventional cell.", "The remaining notes are on the crystal's structure and ground state.", "Nearly all the compounds of Ra from which the hull is built are copies of like elements' compounds, so a missing competing phase is likelier than usual."], "structure": {"cell": {"a": 4.907, "b": 14.764, "c": 5.527}, "sites": [["Ra", "4c", 0, 0.1557, 0.25], ["Sc", "4c", 0, 0.4272, 0.25], ["F", "4c", 0, 0.8669, 0.25], ["F", "8e", 0.2621, 0, 0], ["F", "8f", 0, 0.328, 0.0055]], "relaxed_in": "r²SCAN", "starting_structure": "a guess, made by putting other elements into another crystal's structure, with its cell estimated from like compounds, by learned potentials and a fit to DFT's volumes"}, "values": {"band_gap_eV": 7.68, "gap_type": "direct", "valence_top_at": "Γ", "conduction_bottom_at": "Γ", "least_direct_gap_eV": 7.68, "band_gap_with_spin_orbit_eV": 7.59, "least_direct_gap_with_spin_orbit_eV": 7.59}, "ground_state": {"method": "r²SCAN", "program": "dft", "energy_above_hull_meV_per_atom": 7, "band_gap_eV": 5.98, "band_gap_with_spin_orbit_eV": 5.91, "magnetic_order": "none"}, "notes_on_the_results": {"notes": ["The conduction bands are as low at the zone-boundary point k = (0, 1, 0), to within 0.01 eV.", "The remaining notes are on the crystal's structure and ground state.", "The crystal's relaxation began in space group C2/c with 14 atoms in the primitive cell, and ended within 0.03 Å of the higher symmetry of space group Cmcm."], "on_the_method": {"known_error": "In our tests on 19 halides to which it gave over 6 eV, HSE06 was 2 eV narrower than the measured gap on average."}}, "run_times": {"this_property": ["HSE06 single point with band energies (14 atoms, 36 k-points, bands at 3 k-points): 18 s on 16 vCPUs (Intel Xeon).", "HSE06 single point (14 atoms, 36 k-points): 14 s on 16 vCPUs (Intel Xeon).", "HSE06+SOC single point (14 atoms, 36 k-points): 2.2 min on 32 vCPUs (AMD EPYC).", "Together these used 79 vCPU-minutes."]}}